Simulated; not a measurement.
{"property": "binding of a point defect to a dislocation", "host": "SiC", "host_structure": "4H", "dislocation": "basal 30° Shockley partial", "burgers_vector": "1/3⟨1-100⟩, 1.78 Å long", "line": "⟨11-20⟩", "glide_plane": "(0001)", "core": "Si core", "form": "glide set, with its core atoms paired along the line", "defect": "N in place of C", "series": ["Substitutes for C, and its vacancy, at the basal 30° Shockley partial (Si core) in 4H-SiC, by defect", "N in place of C at the dislocations of 4H-SiC, by dislocation"], "definition": "The defect's energy in the perfect crystal less that at its best place found at the core, each over the same cell without it, so that a positive value means attraction. The defect is defined by the atoms added and removed, and may take any shape. The main value has the Fermi level at the middle of each method's own gap, and on each side the charge that HSE06 makes stable there, among those found. The cores' own bands keep their filling.", "cell": "A periodic cell of 896 atoms, 12.3 Å long along the line, has two straight dislocations of opposite sign, joined by a ribbon of single Shockley stacking fault. Each lies 17 Å from the nearest other, and the cell was strained to cancel its mean stress, except along the line. The two cores are chemically unlike. One dislocation takes the defect.", "method": "Plane-wave PAW DFT in our DFT code, at 0 K, with no vibrations or spin–orbit coupling. Every run has a cutoff of 330 eV (the middle of its fade, and below the program's default for many elements) and Gaussian smearing of 0.01 eV. r²SCAN relaxed the structures, at its own lattice. The values in HSE06 and a dielectric-dependent r²SCAN hybrid (15.1% exact exchange, which is 1/ε∞ in r²SCAN) are single points on those. Each supercell's energy follows our DFT code's search for lower electronic states, magnetic ones included. The reference is a perfect supercell of 896 atoms with the same length along the line. Forces are under 0.02 eV/Å, at the k-point (¼, ¼, ¼). Charged cells have Kumagai and Oba's correction, with r²SCAN's static permittivity (a mean of 10.0), and the two cells are aligned by the potential at the atoms farthest from the cores. A charge counts only where our own test finds its carriers bound to the defect, and not spread through the cell or along a core. A carrier that only a hybrid's own relaxation would trap is missed.", "search": "At the core the learned potential PET-MAD made 68 relaxations, from unlike sites and from random leaps. At each charge of the main search another learned potential relaxed 46 starts. DFT relaxed 25 structures: the lowest of those and some sites picked for their strain or bonding, and at other charges its own lowest and some with a bond opened. The perfect crystal was searched likewise, with 10 in DFT.", "known_errors": "This kind of calculation missed its small check against measurements. In Si, r²SCAN binds neutral O 44% and neutral B 90% more strongly than measured, and neutral Au 53% more weakly, though measurements average over sites. A weaker check of sites, mostly against images of nitride alloys, passed with 9 of 10: in eight cases in GaN, AlN and diamond (four from one experiment) r²SCAN puts the solute on the observed side of the core, as its size alone would, and in GaN it picks the dislocation that gathers more Al, but not the one that gathers more Mg. Binding energies in other hosts, and the charge levels, are unchecked. In 15 repeats, a cell with 1.8 times the atoms changed r²SCAN's binding by 0.025 eV (3%) on average, and by up to 0.08 eV (20%) for a charged dopant in GaAs. In 5, a longer line changed it by 0.016 eV (1%) on average. In 29 random cases, two searches from different seeds, one twice as wide and neither with exchanges of atoms, gave main values within 0.05 eV in 25. For a vacancy and an interstitial in SiC they differed by 0.6 and 0.7 eV (19 and 66%). In 6 cases the energy at some charge differed by over 0.1 eV, so the other charges and the levels are less sure. On 67 bindings in 14 semiconductors, r²SCAN in VASP differed by 0.024 eV (2%) on average, and at most by 0.18 eV (43%), for Cu in InP. That leaves out five in which VASP ended in another spin state, and those in which it gave no value. In 58 tests of r²SCAN, PBEsol and RPBE on small cells, these settings gave forces within 0.5% of those at 600 eV with the default cores.", "charge": {"at_the_core": 1, "in_the_perfect_crystal": 1}, "binding_energy_eV": {"r²SCAN": 0.25, "HSE06": 0.25, "dielectric-dependent r²SCAN hybrid": 0.26}, "agreement": "All find attraction. They span 0.01 eV, or 4% of their mean size.", "second_code": {"about": "r²SCAN single points on the same structures and k-points, in VASP at 520 eV with its own PAW files and from the same starting moments, with the charge +1 on both sides.", "binding_eV": {"VASP": 0.25, "our DFT code": 0.25}}, "by_charge": {"+2": {"r²SCAN at the core": "4 Si at 1.84–1.92 Å, 1.0 μB, but not stable while the clean core is neutral, so the core itself may hold these carriers", "r²SCAN in the perfect crystal": "not calculated"}, "+1": {"r²SCAN at the core": "4 Si at 1.85–1.92 Å, 0.0 μB", "r²SCAN in the perfect crystal": "4 Si at 1.91–1.92 Å, 0.0 μB", "binding_eV": {"r²SCAN": 0.25, "HSE06": 0.25}}, "0": {"r²SCAN at the core": "3 Si at 1.78–1.82 Å, 1.0 μB, but not stable while the clean core is neutral, so the core itself may hold these carriers", "r²SCAN in the perfect crystal": "leaves electrons in a band"}, "−1": {"r²SCAN at the core": "3 Si at 1.73–1.81 Å, 0.0 μB, but not stable while the clean core is neutral, so the core itself may hold these carriers", "r²SCAN in the perfect crystal": "3 Si at 1.79–1.80 Å, 0.0 μB, and metastable, as freeing carriers to a band gains 0.61 eV"}, "−3": {"r²SCAN at the core": "leaves electrons in a band", "r²SCAN in the perfect crystal": "leaves electrons in a band"}}, "charge_levels": {"about": "Transitions between the charges that count, in eV above the perfect crystal's valence edge, so with no shallow, hydrogen-like ones. HSE06 has only the charges that r²SCAN makes stable in or near its gap, at the core or in the crystal. The core's are given only within the window in which the clean core stays neutral, as judged by the clean array's bands and by opening a bond to trap two carriers.", "r²SCAN": {"crystal's_gap": 2.61, "in_the_perfect_crystal": "none found", "window": [0.44, 2.44], "at_the_core": "none found", "binding_eV_with_the_Fermi_level_at_the_window's_ends": [0.25, 0.25]}, "HSE06": {"crystal's_gap": 3.14, "in_the_perfect_crystal": "none found", "window": [0.72, 2.96], "at_the_core": "none found", "binding_eV_with_the_Fermi_level_at_the_window's_ends": [0.25, 0.25]}}, "by_place": {"about": "r²SCAN's binding at each unlike place that it relaxed, with the charge +1 there and in the perfect crystal. The crystal has hexagonal and cubic sites, and the reference is the lower, so a place of the other sort includes their difference.", "columns": ["x from the core's middle (Å)", "y", "the clean site's volume (% over the crystal's)", "nearest atoms", "binding (eV)"], "rows": [[0.1, 2.3, -3.0, "4 Si at 1.85–1.92 Å", 0.25], [0.0, 2.3, -3.0, "4 Si at 1.86–1.90 Å", 0.24], [1.7, -0.4, -0.2, "4 Si at 1.84–1.95 Å", 0.12], [1.0, 4.7, -3.8, "4 Si at 1.87–1.91 Å", 0.1], [-1.6, -0.4, -2.2, "4 Si at 1.84–1.94 Å", 0.07], [-6.6, -10.5, -0.5, "4 Si at 1.91–1.92 Å", -0.08, "between the dislocations"], [1.6, -0.4, 6.8, "4 Si at 1.89–1.96 Å", -0.15], [-0.3, -2.9, 7.5, "4 Si at 1.83–2.13 Å", -0.22]]}, "structures_in_r²SCAN": {"about": "Of the main states. Atoms are given in Å from the guest, with z along the line, and at the core y normal to (0001). The crystal's nearest neighbours are 1.89 Å apart. A Löwdin charge depends on its basis, and suits only a comparison of the two places.", "clean_core": {"period_ang": 6.16, "in_6.16_ang_of_line": {"rings_of_3_4_5_or_7_atoms": {"5": 3}, "atoms_without_their_four_usual_neighbours": {"Si bonded to 3 C and 1 Si": 2}}, "shortest_and_longest_bonds_ang": {"Si–C": [1.83, 1.99], "Si–Si": [2.36, 2.36]}, "least_and_greatest_bond_angle_deg": [91, 124]}, "at_the_core": {"ang_from_the_core's_middle": 2.3, "side": "the extra half-plane's (compressed)", "clean_site's_Voronoi_volume_percent_over_the_crystal's": -3.0, "clean_site's_neighbours": {"Si": 4}, "electron's_potential_energy_at_the_clean_site_over_the_far_atoms'_eV": 0.23, "nearest_atoms": "4 Si at 1.85–1.92 Å", "ang_off_its_site": 0.0, "host_atoms_that_moved_over_0.3_bonds": 0, "Lowdin_charge_e": -0.87, "moment_added_to_the_cell_muB": 0.0, "charge_correction_eV": 0.07, "atoms": ["N 0.00 0.00 0.00", "Si 0.86 0.56 1.53", "Si 0.02 -1.83 -0.37", "Si -1.79 0.55 0.13", "Si 0.88 0.61 -1.59", "C 2.56 -0.13 1.39", "C -2.59 -0.12 -1.38", "C 0.86 2.42 1.53", "C -1.77 2.41 0.09", "C 0.86 2.44 -1.53", "C -1.55 -2.59 0.30", "C -0.03 -0.01 3.05", "C 2.57 -0.13 -1.67", "C -0.03 0.01 -3.08", "C -2.60 -0.11 1.68", "C 1.65 -2.65 -0.24", "Si -0.03 -1.81 -2.73"]}, "in_the_perfect_crystal": {"nearest_atoms": "4 Si at 1.91–1.92 Å", "ang_off_its_site": 0.0, "host_atoms_that_moved_over_0.3_bonds": 0, "Lowdin_charge_e": -0.87, "moment_added_to_the_cell_muB": 0.0, "charge_correction_eV": 0.07, "atoms": ["N 0.00 0.00 0.00", "Si 1.80 0.63 0.00", "Si -0.90 0.63 1.56", "Si -0.90 0.63 -1.56", "Si 0.00 -1.92 0.00", "C -0.88 2.50 -1.53", "C 1.76 2.50 0.00", "C -0.88 2.50 1.53", "C 2.65 0.00 1.53", "C 2.65 0.00 -1.53", "C -2.65 0.00 -1.53", "C -2.65 0.00 1.53", "C 0.01 0.00 3.06", "C 0.01 0.00 -3.06", "C -0.88 -2.50 1.53", "C 1.77 -2.50 0.00", "C -0.88 -2.50 -1.53"]}}, "run_times": ["r²SCAN relaxation of the host alone in the dipole's cell, with a search for lower electronic states, in our DFT code (896 atoms): 552 s on 32 vCPUs (AMD EPYC).", "a search of a defect's sites and shapes, with the learned potential PET-MAD, 2 runs (896 atoms): 245 to 299 s each on 16 vCPUs (AMD EPYC).", "r²SCAN relaxation of the defect in the dipole's cell, with a search for lower electronic states, in our DFT code, 22 runs (896 atoms): 649 to 2,809 s each on 32 vCPUs (AMD EPYC, Intel Xeon).", "relaxations with a learned potential, and not DFT, 9 runs (896 atoms): 9 to 17 s each on one shared H100.", "r²SCAN relaxation of the defect in the dipole's cell, with a search for lower electronic states, in our DFT code, 3 runs (896 atoms): 48 to 53 s each on one H100.", "r²SCAN relaxation of the host after the guest has left, in the dipole's cell, with a search for lower electronic states, in our DFT code, 3 runs (896 atoms): 32 to 35 s each on one H100.", "HSE06 single point of the defect in the dipole's cell, with a search for lower electronic states, in our DFT code (896 atoms): 65 s on one H100.", "HSE06 single point of the host alone in the dipole's cell, with a search for lower electronic states, in our DFT code (896 atoms): 57 s on one H200.", "HSE06 single point of the defect in the dipole's cell, with a search for lower electronic states, in our DFT code, 2 runs (896 atoms): 56 to 61 s each on one H200.", "r²SCAN relaxation of carriers that the clean core traps, in the dipole's cell, with a search for lower electronic states, in our DFT code, 2 runs (896 atoms): 548 to 551 s each on 32 vCPUs (AMD EPYC).", "HSE06 single point of carriers that the clean core traps, in the dipole's cell, with a search for lower electronic states, in our DFT code (896 atoms): 56 s on one H200.", "dielectric-dependent r²SCAN hybrid single point of the defect in the dipole's cell, with a search for lower electronic states, in our DFT code (896 atoms): 85 s on one H200.", "dielectric-dependent r²SCAN hybrid single point of the host alone in the dipole's cell, with a search for lower electronic states, in our DFT code (896 atoms): 78 s on one H200.", "r²SCAN relaxation of the host alone in the perfect supercell, with a search for lower electronic states, in our DFT code (896 atoms): 455 s on 32 vCPUs (AMD EPYC).", "r²SCAN relaxation of the defect in the perfect supercell, with a search for lower electronic states, in our DFT code, 8 runs (896 atoms): 507 to 2,079 s each on 32 vCPUs (AMD EPYC).", "r²SCAN relaxation of the defect in the perfect supercell, with a search for lower electronic states, in our DFT code, 2 runs (896 atoms): 33 to 34 s each on one H100.", "HSE06 single point of the defect in the perfect supercell, with a search for lower electronic states, in our DFT code, 2 runs (896 atoms): 62 to 63 s each on one H200.", "HSE06 single point of the host alone in the perfect supercell, with a search for lower electronic states, in our DFT code (896 atoms): 61 s on one H200.", "dielectric-dependent r²SCAN hybrid single point of the defect in the perfect supercell, with a search for lower electronic states, in our DFT code (896 atoms): 85 s on one H200.", "dielectric-dependent r²SCAN hybrid single point of the host alone in the perfect supercell, with a search for lower electronic states, in our DFT code (896 atoms): 88 s on one H100."]}